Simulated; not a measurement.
{"formula": "NpPu2N3", "space_group": "Immm", "property": "electric field gradients and quadrupole couplings", "method": {"name": "r²SCAN", "program": "dft", "known_error": "In our tests on 74 crystals, none a known magnet or with a U, 83 quadrupole couplings lay typically 10% from the measured ones, but small ones can be far off, and in four salts with nearly degenerate d orbitals Fe's Mössbauer splittings were mostly 1.6 to 3 times too large."}, "notes": ["The gradients are for atoms at rest. Vzz is the tensor's principal value of largest size. A coupling is the size of eQVzz/h, for the isotope's tabulated quadrupole moment Q (Stone, IAEA, INDC(NDS)-0833, 2021). A site's number counts its element's sites in the structure's order.", "Spin–orbit coupling is left out, which can move the gradients at and beside Np and Pu. In our tests it moved some heavy elements' by next to nothing, and Bi's in Bi₂Se₃ by over half.", "The remaining notes are on the crystal's structure and ground state.", "A partly filled 5f shell has several states in r²SCAN, and a calculation can end in one that is up to 0.1 eV per atom above the lowest, with another gap and another ranking of the magnetic orders. In our tests, r²SCAN's volumes for metals with moments on uranium, plutonium or americium ran from 6% too small to 15% too large.", "The ground state's moments on neptunium and plutonium are the spins alone, without the orbital moments that spin–orbit coupling brings. The real moments on neptunium and plutonium, and their order, may be quite different, and in many such metals they vanish.", "DFT can miss strong correlation in the 5f bands of neptunium and plutonium, so the real states at the Fermi level may be quite different.", "r²SCAN can give a metal moments that are too large, or that the real one lacks, and can choose the wrong order."], "caution": "Some of these results are doubtful; see the notes after them.", "structure": {"cell": {"a": 3.501, "b": 4.951, "c": 10.525}, "sites": [["Np", "2a", 0, 0, 0], ["Pu", "4i", 0, 0, 0.3319], ["N", "2d", 0.5, 0, 0.5], ["N", "4j", 0.5, 0, 0.1608]], "relaxed_in": "r²SCAN", "starting_structure": "a calculated one from the Alexandria database"}, "values": {"sites": {"Np": {"Vzz_1e21_V_per_m2": null}, "Pu": {"Vzz_1e21_V_per_m2": null}, "N1": {"Vzz_1e21_V_per_m2": 0.57, "asymmetry": 0.93, "Vzz_axis": "along a", "isotope": "14N", "quadrupole_coupling_size_MHz": 0.281, "highest_NQR_line_MHz": 0.275}, "N2": {"Vzz_1e21_V_per_m2": -0.13, "asymmetry": 0.56, "Vzz_axis": "along b (towards a neighbouring Pu)", "isotope": "14N", "quadrupole_coupling_size_MHz": 0.065, "highest_NQR_line_MHz": 0.058}}}, "ground_state": {"method": "r²SCAN", "program": "dft", "energy_above_hull_meV_per_atom": 6, "magnetic_order": "antiferromagnetic"}, "notes_on_the_results": {"notes": ["In 10²¹ V/m², Vzz comes out as −8.13 (asymmetry 0.50) at Np and +6.82 (asymmetry 0.90) at Pu. That isn't given as a value, since the f shell may be partly filled, and this calculation can't be relied on for which of its orbitals are filled.", "By Löwdin's projections, N1's p orbital along the axis of Vzz holds 1.32 electrons, and the two across it 1.33 each on average; N2's p orbital along the axis of Vzz holds 1.34 electrons, and the two across it 1.32 each on average. These counts move charge from anions to cations, so they compare only between sites with like neighbours, and to about 0.03 electron. In our tests an imbalance of under 0.2 electron followed the gradient poorly.", "The gradients are those of the magnetic state, whose order, uneven filling of the orbitals or slight distortion can give a site a gradient or an asymmetry that the structure's symmetry forbids. Where it makes a site's atoms differ, the largest is given. Vzz runs from −0.132 to +0.124 at N2 and from +6.25 to +6.82 at Pu. An NQR line leaves out the hyperfine field of that order, which would split it.", "Where the asymmetry is near 1, Vzz's sign and axis say little.", "The remaining notes are on the crystal's structure and ground state.", "Spin–orbit coupling takes the ground state's density of states at the Fermi level from 0.71 to 0.95 per eV per atom. So large a change may come from a sharp peak, and is then unreliable."]}, "run_times": {"this_property": ["r²SCAN single point with electric field gradients, 2 runs (12 atoms, spin-polarised): 73 s (480 k-points) and 7.2 min (1,050 k-points) on 16 vCPUs.", "r²SCAN single point (12 atoms, 480 k-points, spin-polarised): 70 s on 16 vCPUs (AMD EPYC).", "Together these used 2.5 vCPU-hours."]}}